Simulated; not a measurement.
{"formula": "Sn2OF2", "space_group": "C2/m", "property": "relaxed structure and formation energy", "method": {"name": "r²SCAN+rVV10", "program": "our DFT code", "known_error": "On crystals of molecules or chains in our tests, it missed measured formation enthalpies by 0.07 eV per atom and volumes by 3% on average; but in 131 F-rich crystals, r²SCAN+rVV10, mostly without a U, made every volume smaller than the measured one, by 6% on average. Its competing phases and elements may have used any of our builds. Put on one zero, their energies agreed within 0.13 meV per atom in nine of ten, but about one magnetic run in fifty ended in another state."}, "notes": ["A learned potential took the relaxation's first steps, and DFT finished it. No distortion of lower symmetry was looked for, except any that an order of spins or orbitals brings, so the crystal may be unstable against one.", "The values with spin–orbit coupling rest on a further run, with no atom moved. All the others leave it out. In our tests on six compounds, our DFT code and VASP differed by 0.01 eV per atom on average in the coupling's effect on the formation energy.", "The hull is built from a list of measured and predicted phases of these elements, in the same method. Most of those were relaxed by a learned potential and then loosely by DFT, which in a few left the potential's cell as it was.", "A label such as Sn1 counts that element's sites, in the structure's order.", "The formation energy is relative to grey Sn, O₂ molecules and F₂ molecules.", "The gap in r²SCAN+rVV10 is typically 20 to 30% too narrow, by our tests."], "caution": "Some of these results are doubtful; see the notes after them.", "values": {"formation_energy_eV_per_atom": -2.038, "energy_above_hull_meV_per_atom": 15, "cohesive_energy_eV_per_atom": 4.35, "band_gap_eV": 2.62, "gap_is_direct": false, "least_direct_gap_eV": 2.76, "density_g_per_cm3": 5.37, "volume_Å3_per_atom": 18.04, "magnetic_order": "none", "formation_energy_with_spin_orbit_eV_per_atom": -2.028, "band_gap_with_spin_orbit_eV": 2.61, "least_direct_gap_with_spin_orbit_eV": 2.75, "dimensions_of_bonding": 1, "is_polar": false, "nearest_neighbours_Å": {"Sn–O": 2.06, "Sn–F": 2.14}, "neighbours": {"Sn1": "2 O at 2.10 Å (77° apart) and 2 F at 2.35 Å [SnO₂F₂, all to one side, with angles of 77, 85, 87 and 170°]", "Sn2": "1 O at 2.06 Å and 4 F (2 at 2.14 and 2 at 2.72 Å) [SnOF₂ trigonal pyramid]", "O": "3 Sn (1 at 2.06 and 2 at 2.10 Å)", "F": "3 Sn (1 at 2.14, 1 at 2.35 and 1 at 2.72 Å, the nearest two 143° apart)"}, "shortest_distances_of_other_pairs_Å": {"Sn–Sn": 3.28}, "lowest_mixture_of_other_formulas": [{"formula": "SnF2", "space_group": "Pbcn", "share_of_atoms": 0.6, "formation_energy_eV_per_atom": -2.446, "structure_is_from": "our own calculations"}, {"formula": "SnO2", "space_group": "P4_2/mnm", "share_of_atoms": 0.3, "formation_energy_eV_per_atom": -1.953, "structure_is_from": "the Materials Project"}, {"formula": "Sn", "share_of_atoms": 0.1}], "energy_above_that_mixture_meV_per_atom": 15}, "measured": ["Measured at an unlisted temperature: a = 9.296 Å, b = 8.076 Å, c = 5.074 Å and β = 97.90° (Darriet and Galy, Acta Crystallographica B 33, 1489, 1977; COD 2106752). The relaxed volume is 4.4% smaller. In the measured cell, the relaxed fractional coordinates put every atom within 0.05 Å of its measured place.", "Measured: density 5.11 g/cm³ (single crystal, measured density).", "Measured: volume 18.87 Å³/atom (diffraction)."], "structure": {"cell": {"a": 9.216, "b": 7.872, "c": 5.013, "beta": 97.35}, "sites": [["Sn", "4g", 0, 0.2083, 0], ["Sn", "4i", 0.288, 0, 0.4861], ["O", "4i", 0.1071, 0, 0.1987], ["F", "8j", 0.1768, 0.1816, 0.7046]], "relaxed_in": "r²SCAN+rVV10", "before_relaxation": {"source": "a measured one from the Crystallography Open Database", "space_group": "C2/m", "cell": {"a": 9.296, "b": 8.076, "c": 5.074, "beta": 97.9}, "sites": [["Sn", "4g", 0, 0.2036, 0], ["Sn", "4i", 0.2833, 0, 0.4857], ["O", "4i", 0.108, 0, 0.197], ["F", "8j", 0.175, 0.179, 0.699]]}}, "notes_on_the_results": {"notes": ["Through its 2 O and 2 F, Sn1 shares an edge with 1 Sn, and corners with 6 Sn (Sn–O/F–Sn 105 to 143°). Through its 1 O and 4 F, Sn2 shares edges with 2 Sn, and corners with 6 Sn (Sn–O/F–Sn 105 to 143°).", "The strongest bonds, judged by their lengths, form chains, and the shortest contact between those is Sn–F at 2.72 Å.", "The SnF₂ in the mixture lies 5 meV per atom below a measured form, which is in space group C2/c (COD 1523455).", "Learned potentials relaxed some other structures of this formula and put them higher, and DFT didn't calculate them, so one may still be lower.", "No moments survive from a start with parallel spins.", "The band gap is indirect, from a point near k = (0, 0.36, 0) to Γ. At their nearest, the two edges' k-points lie 0.28 Å⁻¹ apart. The least direct gap lies at a point near k = (0, 0.17, 0). Here k is in the reciprocal axes of the conventional cell."]}, "run_times": {"relaxation_and_ground_state": ["Our DFT code, r²SCAN+rVV10 single point, 2 runs (10 atoms): 6 s (30 k-points) and 8 s (48 k-points, spin-polarised) on 4 vCPUs (AMD EPYC).", "Our DFT code, r²SCAN+rVV10 relaxation, 2 runs (10 atoms): 8 s (224 k-points, 2 steps) and 11 s (48 k-points, 11 steps) on 16 vCPUs (AMD EPYC).", "Our DFT code, r²SCAN+rVV10 single point with band energies (10 atoms, 54 k-points, bands at 113 k-points): 6 s on 16 vCPUs (AMD EPYC).", "Our DFT code, r²SCAN+rVV10 single point with band energies, 2 runs (10 atoms, 54 k-points): 7 s (bands at 9 k-points) and 9 s (bands at 22 k-points) on 4 vCPUs (AMD EPYC).", "Our DFT code, r²SCAN+rVV10+SOC single point with band energies (10 atoms, 30 k-points, bands at 13 k-points): 7 s on 16 vCPUs (AMD EPYC).", "Together these used 11 vCPU-minutes."]}}